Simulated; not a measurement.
{"formula": "Ba4InIr3O12", "space_group": "C2/m", "property": "electronic permittivity and Born charges", "method": {"name": "HSE06 perturbation theory, with the ions held, on the structure from r²SCAN, in its magnetic order", "program": "dft", "known_error": "In our tests of HSE06 on 15 magnetic insulators, beside four in which it gave no value or didn't finish, the electronic permittivity was typically 6% from the measured one, and no crystal's mean error was much over 10%, except in two compounds of Eu, whose values were 20 and 51% too high, but no tested crystal had a moment on a 4d or 5d metal."}, "notes": ["HSE06, or a U, can also open a gap in a crystal that is really a metal, and an insulator's response then doesn't apply to it.", "The indices and the reflectance, at normal incidence, hold well below the gap and above the vibrations, and the polarisability is by Clausius and Mossotti's relation. A single permittivity is a mean over directions, and the single index and the reflectance follow from the mean electronic permittivity. The principal indices are listed lowest first, and the birefringence is their spread.", "Tensors have x along a and y in the plane of a and b, and a Born tensor is that of the atom at its site's listed position, with a row for each direction of the field. An element's sites are numbered in the structure's order.", "The structure's stability wasn't tested in HSE06.", "The remaining notes are on the crystal's structure and ground state.", "The ground state's band edges weren't searched for again with spin–orbit coupling, so its gap with that may be too wide. The ground state's two gaps alone don't show whether spin–orbit coupling has inverted the bands.", "Without a U, r²SCAN can turn an insulating oxide or halide with moments into a metal.", "The magnetic orders were compared without spin–orbit coupling, which is strong on Ir, and can change which is lowest.", "r²SCAN can give a metal moments that are too large, or that the real one lacks, and can choose the wrong order."], "caution": "Some of these results are doubtful; see the notes after them.", "values": {"electronic_permittivity": 6.17, "refractive_index": 2.48, "principal_refractive_indices": [2.146, 2.203, 3.011], "birefringence": 0.865, "reflectance_below_the_gap": 0.182, "electronic_polarisability_Å3_per_formula_unit": 43.1, "electronic_permittivity_tensor": [[4.65, 0, -0.43], [0, 4.85, 0], [-0.43, 0, 9.02]], "born_charges_e": [{"site": "Ba1", "mean": 2.54, "tensor": [[3.05, 0, 0.34], [0, 3.24, 0], [0.07, 0, 1.33]]}, {"site": "Ba2", "mean": 3.25, "tensor": [[2.84, 0, -0.11], [0, 2.8, 0], [-0.21, 0, 4.1]]}, {"site": "In", "mean": 6.08, "tensor": [[4.65, 0, -0.64], [0, 5.44, 0], [0.46, 0, 8.16]]}, {"site": "Ir1", "mean": 3.4, "tensor": [[1.77, 0, -0.47], [0, 2.28, 0], [-0.49, 0, 6.13]]}, {"site": "Ir2", "mean": 3.51, "tensor": [[3.61, 0, -0.23], [0, 4.05, 0], [-0.62, 0, 2.88]]}, {"site": "O1", "mean": -3.03, "tensor": [[-2.77, 0, -1.01], [0, -1.54, 0], [-2.6, 0, -4.77]]}, {"site": "O2", "mean": -1.67, "tensor": [[-2.3, 0, -0.3], [0, -1.45, 0], [-0.27, 0, -1.26]]}, {"site": "O3", "mean": -3.14, "tensor": [[-2.27, -0.8, 0.78], [-1.33, -3.66, 1.25], [1.6, 2.19, -3.5]]}, {"site": "O4", "mean": -1.53, "tensor": [[-1.55, 0.56, 0.14], [0.03, -1.82, 0.44], [0.23, -0.23, -1.21]]}]}, "structure": {"cell": {"a": 10.159, "b": 5.792, "c": 10.41, "beta": 111.26}, "sites": [["Ba", "4i", 0.1295, 0, 0.3806], ["Ba", "4i", 0.2833, 0, 0.8658], ["In", "2a", 0, 0, 0], ["Ir", "2d", 0, 0.5, 0.5], ["Ir", "4i", 0.4223, 0, 0.2395], ["O", "4i", 0.2251, 0, 0.1041], ["O", "4i", 0.3765, 0, 0.6153], ["O", "8j", 0.0212, 0.2584, 0.8623], ["O", "8j", 0.1231, 0.2695, 0.6369]], "relaxed_in": "r²SCAN", "starting_structure": "a guess, made by putting other elements into another crystal's structure, and relaxing or resizing it with learned potentials"}, "ground_state": {"method": "r²SCAN", "program": "dft", "energy_above_hull_meV_per_atom": 0, "magnetic_order": "antiferromagnetic"}, "notes_on_the_results": {"notes": ["The crystal has no gap in r²SCAN, and a separate run found one of 0.92 eV in HSE06. That gap is without spin–orbit coupling, which could narrow or close it.", "Where the gap without exact exchange is narrow or closed, as it is here, HSE06's electronic permittivity can be far off.", "Spin–orbit coupling may invert the bands, and these values, which leave it out, could then be far off.", "The remaining notes are on the crystal's structure and ground state.", "The ground state's Fermi level lies about 0.4 eV below a gap of about 0.3 eV, with 4 holes between them for every 40 atoms."]}, "run_times": {"this_property": ["HSE06 single point (40 atoms, 15 k-points, spin-polarised): 81 s on 16 vCPUs (AMD EPYC).", "HSE06 DFPT permittivity and Born charges with their ground state (40 atoms, 15 k-points, further k-points of its own for the field's response, spin-polarised): 30 min on 32 vCPUs (Intel Xeon).", "Together these used 16 vCPU-hours."]}}